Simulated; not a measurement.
{"formula": "K3VO3S", "space_group": "P2_1/m", "property": "point defect", "of": {"defect": "V vacancy"}, "method": {"name": "DD-RSH-CAM supercell at one k-point, with the atoms held where r²SCAN left them after a search in PBEsol, and corrected for its size", "program": "Our DFT code for the hybrid's energies, with VASP 6.6.1 for the search and the defect's orbitals, our DFT code for the band gap and the permittivities, and pydefect 0.10.1 for the correction", "known_error": "This sort of defect wasn't checked systematically, but donors' levels deeper than 0.1 eV were 0.4 eV from measured ones on average, and anion vacancies' 0.2 eV. Those checks against measurement, and any on this hybrid's levels in the notes, took its energies from VASP, and weren't repeated with our DFT code's, which are used here."}, "notes": ["Charges from +1 to −5 were calculated, in a supercell of 64 atoms whose images lie 11.3 Å apart. There, at one mean-value k-point, away from Γ, VASP relaxed 50 defect structures with PBEsol, and then, with r²SCAN, the best at each charge that the defect held. A relaxation stops, often at its first step in the second functional, once it is predicted to gain under 4 meV more in the first or 8 meV in the second, and that gain is counted. One that runs out of steps may have up to 50 meV left. The size correction (after Kumagai and Oba) uses a static permittivity of 5.9 to 7.6 by axis.", "The remaining notes are on the crystal's structure and ground state.", "In a chromate or an alkali metal's vanadate, the gap in r²SCAN can be too wide, as four were by 15 to 23% in our tests."], "caution": "Some of these results are doubtful; see the notes after them.", "values": {"host_band_gap_eV": 6.41, "stable_charges": [1, 0], "further_charges_may_be_stable": true, "transition_levels": [{"charges": "+1/0", "above_valence_band_eV": 3.72, "below_conduction_band_eV": 2.69}]}, "structure": {"cell": {"a": 6.595, "b": 5.872, "c": 8.77, "beta": 103.12}, "sites": [["K", "2e", 0.1865, 0.25, 0.0313], ["K", "2e", 0.2551, 0.25, 0.4996], ["K", "2e", 0.7194, 0.25, 0.223], ["V", "2e", 0.8019, 0.25, 0.709], ["O", "2e", 0.6891, 0.25, 0.5157], ["O", "4f", 0.0485, 0.5161, 0.2425], ["S", "2e", 0.5556, 0.25, 0.8475]], "relaxed_in": "r²SCAN", "starting_structure": "a calculated one from the Materials Project"}, "ground_state": {"method": "r²SCAN", "program": "our DFT code", "energy_above_hull_meV_per_atom": 0, "magnetic_order": "none"}, "notes_on_the_results": {"notes": ["VASP then ran DD-RSH-CAM on eight of the defect's structures and on the perfect cell, with the atoms held. Those are the states that were stable in r²SCAN or might become so, and the hybrid hasn't tested any other charge. The valence-band top is the perfect cell's highest level, moved by r²SCAN's step from its k-point to the true top, and the gap of 6.4 eV is DD-RSH-CAM's by our DFT code. DD-RSH-CAM's share of exact exchange falls from 100% at short range to 34% at long range, which is the inverse of the crystal's electronic permittivity, and is half way between at 0.4 Å. Where a band edge is made of d levels whose shell isn't full, DD-RSH-CAM's gap can be far too wide: by 1 to 3 eV in the monoxides from MnO to NiO (Liu et al., 2020, J. Phys.: Condens. Matter 32, 015502). In our tests it is 0.7 eV too wide in TiO₂, whose shell is empty, and in LiCoO₂, whose cobalt has no moment, it is 6.5 eV where HSE06 gives 4.2. Our DFT code then ran each of VASP's DD-RSH-CAM supercells again, with its own PAW files, starting from VASP's spins, and sought no other spin. The hybrid's energies and forces, the potentials for its size corrections and the perfect cell's levels are all our DFT code's. VASP's runs give only the shapes and heights of the defect's orbitals, which decide whether a state counts, and the atoms' shares of the spin.", "A hybrid can put a charge's structures and spins in another order than r²SCAN does, and tends to favour bonds between anions. So any other one that r²SCAN had relaxed was to be repeated too, if by r²SCAN's differences of energy it would come within 0.2 eV of being stable in DD-RSH-CAM, or within 0.8 eV where it has more such bonds than r²SCAN's choice. None came so near.", "As the Fermi level rises through the gap, the defect's charge goes from +1 to 0. (+1/0) lies 3.72 eV above the valence-band top and 2.69 eV below the conduction-band bottom. No negative state was found to be stable in the gap (but no starting structure put a second electron into the first one's distortion).", "Counting from the valence-band top, the study from r²SCAN's energies, in HSE06's gap of 4.3 eV, has (+1/0) at 3.03 eV. That puts (+1/0) 1.30 eV below HSE06's conduction-band bottom. That study's energy at a charge of 0 isn't plain r²SCAN's, whose self-interaction tends to spread a carrier. The trapped electron's energy is taken from its orbital, as calculated in the same structure without that carrier.", "At a charge of 0, with one unpaired electron and 96% of the atoms' spin on one V, one S atom nearby moves 2.0 Å, into the empty site, and then has 3 O at 1.53 Å. At a charge of +1, one S atom nearby moves 2.0 Å, into the empty site, and then has 3 O at 1.52 Å.", "At a charge of 0, DD-RSH-CAM leaves a force of 1.5 eV/Å, net of any in the perfect cell, on an atom, so that state might gain up to some tenths of an eV by relaxing. With self-interaction taken out, the study in r²SCAN traps an electron 1.30 eV from the conduction-band bottom, at a charge of 0. Methods can differ by half an eV or more on such a carrier, even on one structure.", "At a charge of +1 at least one starting structure didn't settle, or rearranged the whole cell, and is left out. At a charge of −3 or above, the vacancy's holes can bond the anions around it in many ways. So further starting structures brought those anions together, or moved one towards the empty site. The most promising new structures, if any, were also relaxed in r²SCAN, and count where it finds them clearly lower. A still lower one isn't ruled out.", "At a charge of 0 and +1 it has in effect become S on V's site beside a vacancy of S. No barrier to that change was calculated, so a plain vacancy may persist, with other levels. Only the nearest neighbours are listed, so longer bonds may be left out."]}, "run_times": {"this_property": ["Our DFT code, r²SCAN DFPT permittivity and Born charges with their ground state (16 atoms, 36 k-points, further k-points of its own for the field's response): 12 s on 16 vCPUs (AMD EPYC).", "Our DFT code, RPA@r²SCAN dielectric matrix at one q-point with its ground state (16 atoms, 2 k-points, 1,380 empty bands, 150 eV screening cutoff): 55 s on 16 vCPUs (Intel Xeon).", "Our DFT code, DD-RSH-CAM single point (16 atoms, 18 k-points): 49 s on 16 vCPUs (Intel Xeon).", "Our DFT code, DD-RSH-CAM's screened stand-in single point with band energies (16 atoms, 18 k-points, bands at 3 k-points): 71 s on 16 vCPUs (AMD EPYC).", "Our DFT code, r²SCAN single point (16 atoms, 36 k-points): 10 s on 4 vCPUs (Intel Xeon).", "Our DFT code, HSE06 single point with band energies (16 atoms, 18 k-points, bands at 3 k-points): 74 s on 16 vCPUs (AMD EPYC).", "Our DFT code, r²SCAN single point with band energies (16 atoms, 75 k-points, bands at 4 k-points): 15 s on 4 vCPUs (Intel Xeon).", "Our DFT code, r²SCAN DFPT Γ-point phonons, permittivity and Born charges with their ground state (16 atoms, 36 k-points, further k-points of its own for the field's response): 24 s on 16 vCPUs (AMD EPYC).", "pydefect, finite-size charge corrections, 70 runs: 2 to 4 s each on 4 vCPUs, summing to 2.8 min.", "Our DFT code, DD-RSH-CAM single point of a supercell, 9 runs (1 k-point): from 3.4 min (63 atoms) to 60 min (63 atoms, spin-polarised) on 4 vCPUs (Intel Xeon), summing to 3.1 h.", "Its runs, timed or not, include those on the perfect crystal, and the semilocal search for the defect's structures."]}}